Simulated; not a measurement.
{"formula": "GeTe", "space_group": "R-3m", "property": "band gap", "method": {"name": "HSE06, without phonons or spin–orbit coupling, but for the values that name the coupling", "program": "dft", "known_error": "In our tests HSE06 closed several narrow gaps, of up to 0.3 eV, and an optical one of 0.75 eV. A zero can also be false where the real crystal has a lower symmetry."}, "notes": ["The calculation keeps the crystal's symmetry, so it could miss a gap that needs orbitals or charges to order, or atoms to pair."], "values": {"band_gap_eV": 0.0, "band_gap_with_spin_orbit_eV": 0.0}, "measured": ["Measured on GeTe (amorphous): optical gap 0.52 eV (298 K, photon energy where absorption coefficient is 100 cm-1).", "Measured on GeTe (R3m): optical gap 0.8 eV (crystalline, approximate absorption edge, probably Burstein-shifted above the true gap)."], "structure": {"cell": {"a": 4.002, "c": 24.623}, "sites": [["Ge", "6c", 0, 0, 0.204], ["Te", "6c", 0, 0, 0.4024]], "relaxed_in": "r²SCAN+rVV10", "starting_structure": "a calculated one from the Alexandria database"}, "ground_state": {"method": "r²SCAN+rVV10", "program": "dft", "energy_above_hull_meV_per_atom": 0, "band_gap_eV": 0.0, "band_gap_with_spin_orbit_eV": 0.0, "magnetic_order": "none"}, "notes_on_the_results": {"notes": ["The valence and conduction bands overlap, by at least 0.14 eV.", "When HSE06 is made self-consistent with spin–orbit coupling, any gap is still under 0.05 eV."]}, "run_times": {"this_property": ["HSE06 single point with band energies (4 atoms, 196 k-points, bands at 4 k-points): 59 s on 16 vCPUs (AMD EPYC).", "HSE06+SOC single point with band energies (4 atoms, 196 k-points, bands at 1 k-point): 2.8 min on 16 vCPUs (AMD EPYC).", "Together these used 61 vCPU-minutes."]}}